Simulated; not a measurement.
{"formula": "RbNa3Ag2Bi2", "space_group": "Pm", "property": "electric field gradients and quadrupole couplings", "method": {"name": "r²SCAN+rVV10", "program": "dft", "known_error": "In our tests on 74 crystals, 83 quadrupole couplings of various elements lay typically 10% from the measured ones, and within 25% four times in five, though small ones can be far off."}, "notes": ["The gradients are for atoms at rest. Vzz is the tensor's principal value of largest size. A coupling is the size of eQVzz/h, for the isotope's tabulated quadrupole moment Q (Stone, IAEA, INDC(NDS)-0833, 2021, and for Bi arXiv:2503.19488). A site's number counts its element's sites in the structure's order. The gradients are calculated with harder PAW data than usual, which can change the gradients at elements other than Bi by about a tenth.", "Spin–orbit coupling is left out, which can move the gradients at and beside Bi. In our tests it moved some heavy elements' by next to nothing, and Bi's in Bi₂Se₃ by over half.", "The remaining notes are on the crystal's structure and ground state.", "The ground state's two gaps alone don't show whether spin–orbit coupling has inverted the bands.", "With spin–orbit coupling a gap in r²SCAN+rVV10 is usually too narrow, unless the bands are inverted, so it needn't be nearer the real one than the gap without."], "caution": "The crystal's structure or ground state is in some doubt; see the notes after the results.", "structure": {"cell": {"a": 5.986, "b": 5.823, "c": 7.026, "beta": 101.28}, "sites": [["Rb", "1a", 0, 0, 0], ["Na", "1a", 0.3923, 0, 0.6638], ["Na", "1b", 0.1109, 0.5, 0.3458], ["Na", "1b", 0.7502, 0.5, 0.6671], ["Ag", "2c", 0.5666, 0.2531, 0.1901], ["Bi", "1a", 0.8462, 0, 0.4789], ["Bi", "1b", 0.3161, 0.5, 0.8808]], "relaxed_in": "r²SCAN+rVV10", "starting_structure": "a calculated one from the Open Quantum Materials Database"}, "values": {"sites": {"Rb": {"Vzz_1e21_V_per_m2": -3.35, "asymmetry": 0.26, "isotope": "87Rb", "quadrupole_coupling_size_MHz": 10.8, "highest_NQR_line_MHz": 5.47}, "Na1": {"Vzz_1e21_V_per_m2": 0.48, "asymmetry": 0.68, "isotope": "23Na", "quadrupole_coupling_size_MHz": 1.2, "highest_NQR_line_MHz": 0.645}, "Na2": {"Vzz_1e21_V_per_m2": 0.51, "asymmetry": 0.52, "isotope": "23Na", "quadrupole_coupling_size_MHz": 1.28, "highest_NQR_line_MHz": 0.669}, "Na3": {"Vzz_1e21_V_per_m2": 0.56, "asymmetry": 0.38, "isotope": "23Na", "quadrupole_coupling_size_MHz": 1.4, "highest_NQR_line_MHz": 0.716}, "Ag": {"Vzz_1e21_V_per_m2": -16.8, "asymmetry": 0.4}, "Bi1": {"Vzz_1e21_V_per_m2": -33.3, "asymmetry": 0.31, "Vzz_axis": "at 74° to its shortest bond (to Ag)", "isotope": "209Bi", "quadrupole_coupling_size_MHz": 340, "highest_NQR_line_MHz": 56.3}, "Bi2": {"Vzz_1e21_V_per_m2": 32.5, "asymmetry": 0.03, "Vzz_axis": "at 33° to its shortest bond (to Ag)", "isotope": "209Bi", "quadrupole_coupling_size_MHz": 331, "highest_NQR_line_MHz": 55.2}}}, "ground_state": {"method": "r²SCAN+rVV10", "program": "dft", "energy_above_hull_meV_per_atom": 54, "magnetic_order": "none"}, "notes_on_the_results": {"notes": ["By Löwdin's projections, Bi1's p orbital along the axis of Vzz holds 1.60 electrons, and the two across it 1.42 each on average; Bi2's p orbital along the axis of Vzz holds 1.35 electrons, and the two across it 1.54 each on average. These counts move charge from anions to cations, so they compare only between sites with like neighbours, and to about 0.03 electron. In our tests an imbalance of under 0.2 electron followed the gradient poorly.", "The remaining notes are on the crystal's structure and ground state.", "At its size, the gap in r²SCAN+rVV10 is typically 20 to 40% too narrow, by our tests, and can be under half the real one."]}, "run_times": {"this_property": ["r²SCAN+rVV10 single point with electric field gradients (8 atoms, 160 k-points, 800 eV cutoff): 44 s on 4 vCPUs (AMD EPYC).", "r²SCAN+rVV10 single point (8 atoms, 160 k-points): 20 s on 4 vCPUs (AMD EPYC).", "Together these used 4.3 vCPU-minutes."]}}